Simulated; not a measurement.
{"formula": "Ni2Pt", "space_group": "Cmcm", "property": "optical response and colour of a metal", "method": {"name": "r²SCAN", "program": "dft", "known_error": "In our tests on 21 metals, its reflectance near 633 nm missed the measured one by 4 percentage points in the median, but by 19 to 28 in copper, TiN and AuAl₂, and in an earlier test by 38 in VN."}, "notes": ["The spectrum is that of independent particles, without local fields or spin–orbit coupling. The free electrons' damping isn't calculated, but taken as 0.1 eV. The transitions between bands are smeared by 0.1 eV, and their lifetimes, which would smooth peaks and dips, are left out.", "A reflectance is a flat surface's at normal incidence, and the colour is that of its mirror reflection in daylight. They and ε are means over polarisations. The film is free-standing and has that mean ε, and the sunlight is AM1.5G. The sphere is far smaller than the wavelength, and a value for a range is a mean over photon energy.", "These are the figures of the magnetic order that is given, and can change much with that order. The plasma energy and colour can be far off if the moments are false.", "The lowest plasmon is taken as the first energy at which ε₁ rises through zero with an ε₂ under 2, or under 5 if that zero is sharp.", "The remaining notes are on the crystal's structure and ground state.", "r²SCAN can give a metal moments that are too large, or that the real one lacks, and can choose the wrong order."], "caution": "The crystal's structure or ground state is in some doubt; see the notes after the results.", "structure": {"cell": {"a": 7.707, "b": 4.457, "c": 4.312}, "sites": [["Ni", "8g", 0.1692, 0.1768, 0.25], ["Pt", "4c", 0, 0.6863, 0.25]], "relaxed_in": "r²SCAN", "starting_structure": "a calculated one from the Alexandria database"}, "values": {"unscreened_plasma_energy_of_free_electrons_eV": 5.6, "least_unscreened_plasma_energy_over_polarisations_eV": 5.48, "polarisation_of_plasmon_and_onset": "none, as they are those of the mean ε", "lowest_plasmon_eV": null, "interband_onset_eV": null, "reflectance_percent": {"450 nm": 68, "550 nm": 67, "633 nm": 70, "650 nm": 70}, "permittivity_at_633_nm": {"ε1": -15, "ε2": 25}, "interband_ε2": {"0.5 eV": 112, "0.75 eV": 51, "1 eV": 42, "1.25 eV": 40, "1.5 eV": 35, "2 eV": 23, "3 eV": 11, "5 eV": 5.7}, "plasmonic_quality_−ε1/ε2_at_633_nm": 0.6, "colour_CIELAB": {"L*": 86, "a*": 2, "b*": 0, "C*": 2}, "sunlight_absorbed_by_an_opaque_piece_percent": 28, "daylight_through_a_10_nm_film_percent": 18, "width_of_hyperbolic_range_eV": 0.0, "absorption_of_a_small_sphere_in_water_um2_per_um3": {"400 to 700 nm": 13, "700 to 1350 nm": 3.3}, "mean_interband_ε2_from_800_to_2500_nm": 49}, "ground_state": {"method": "r²SCAN", "program": "dft", "energy_above_hull_meV_per_atom": 60, "magnetic_order": "ferromagnetic"}, "notes_on_the_results": {"notes": ["The free electrons' plasma energy is 5.60 eV (5.7 along a, 5.6 along b and 5.5 along c). The mean ε₁ first rises through zero at 7.85 eV, but with an ε₂ of 2.8 that is too damped to count as a plasmon. With such a loss a zero counts only if its width is under a fifth of its energy, and this one's width is 3.89 eV. The mean ε has no plasmon up to 24 eV.", "The mean ε₂ of the transitions between bands is already over 1 at 0.3 eV, the lowest energy that is looked at, so no onset is given.", "At 633 nm, depending on the polarisation, it reflects 72% along a, 72% along b and 65% along c, a contrast of 8 points by the unrounded values.", "The absorption of a small sphere of it in water has no strong, clear peak between 0.5 and 5 eV, but rises to 90 μm² per μm³ by 5 eV. The sphere's plasmon needs ε₁ near −3.5 and a small ε₂.", "The remaining notes are on the crystal's structure and ground state.", "Another structure of this formula, one from Alexandria in space group Cmcm too but with its atoms arranged differently, lies 53 meV per atom below the crystal."]}, "run_times": {"this_property": ["r²SCAN single point with independent-particle optics (6 atoms, 1,152 k-points, 288-point k-mesh for the optics, 113 bands, k·p interpolation between the k-points, spin-polarised): 6.9 min on 4 vCPUs (Intel Xeon)."]}}